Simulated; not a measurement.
{"formula": "ThOS", "space_group": "P4/nmm", "property": "band gap under pressure", "method": {"name": "r²SCAN, from cells of slightly less and more volume with the shape and atoms relaxed, at 0 K", "program": "dft", "known_error": "In our tests of r²SCAN on nine mostly stiff crystals without moments, the gap's dE/d ln V was on average 1.0 eV from the measured one and its dE/dP 7 meV per GPa, though a soft crystal's error per GPa can be many times that."}, "notes": ["The slopes leave out spin–orbit coupling, which can change them.", "The remaining notes are on the crystal's structure and ground state.", "The gap in r²SCAN is typically 20 to 30% too narrow, by our tests.", "With spin–orbit coupling a gap in r²SCAN is usually too narrow, so it needn't be nearer the real one than the gap without."], "structure": {"origin_choice": 2, "cell": {"a": 3.977, "c": 6.772}, "sites": [["Th", "2c", 0.25, 0.25, 0.1995], ["O", "2a", 0.75, 0.25, 0], ["S", "2c", 0.25, 0.25, 0.6393]], "relaxed_in": "r²SCAN", "starting_structure": "a measured one from the Crystallography Open Database"}, "values": {"gap_slope_with_pressure_meV_per_GPa": -23.5, "gap_slope_with_log_volume_eV": 3.36, "least_direct_gap_slope_with_log_volume_eV": 3.36, "hydrostatic_bulk_modulus_GPa": 143}, "measured": ["Measured: bulk modulus 201 GPa."], "ground_state": {"method": "r²SCAN", "program": "dft", "energy_above_hull_meV_per_atom": 0, "band_gap_eV": 1.53, "band_gap_with_spin_orbit_eV": 1.41, "magnetic_order": "none"}, "notes_on_the_results": {"notes": ["With 2% less and more volume (steps of 0.02 in ln V), and the shape and atoms relaxed, the pressure changes by +2.99 and −2.72 GPa, which is a bulk modulus of 143 GPa. Each 1% of volume changes a by 0.29% and c by 0.43%.", "The r²SCAN gap changes by −72 meV when squeezed and by +63 meV when stretched, so dE/d ln V is 3.36 eV and dE/dP is −23.5 meV per GPa.", "The gap stays direct, so the least direct gap has nearly the same slope."]}, "run_times": {"this_property": ["r²SCAN relaxation in a fixed cell, 5 runs (6 atoms, 384 k-points): from 9 s (1 step) to 15 s (4 steps) on 4 vCPUs (AMD EPYC), summing to 62 s.", "r²SCAN single point with band energies, 3 runs (6 atoms, 96 k-points): from 8 s (bands at 43 k-points) to 12 s (bands at 42 k-points) on 4 vCPUs (AMD EPYC), summing to 28 s.", "Together these used 6.0 vCPU-minutes."]}}